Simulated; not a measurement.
{"fragment": "OSiO", "formula": "SiO2", "face": "TaSi₂(10-12)", "about": "Part of a survey of atoms and small clusters of C, B, Si and P, some with N or O, which a precursor or co-reactant might leave in the thermal atomic layer deposition of TaSi2 on itself. The slab was cut from the crystal at rev-vdW-DF2's lattice (a = 4.800, c = 6.586 Å), and is 7.6 Å thick, with its lowest 52% of atoms held and Si outermost. In rev-vdW-DF2 it had the lowest surface energy of 24 endings of 6 low-index faces that aren't polar, each in its smallest cell, at chemical potentials midway between those of the film's equilibria with its two neighbouring solids. In rev-vdW-DF2's tests of this slab with Cl, CO and an adatom, a finer k-mesh than the energies' moved an energy of adsorption by up to 0.009 eV (0.6%), a wider cell (where the site was the same) by 0.01 eV (0.7%), and more held layers by 0.06 eV (3.8%), where the percentages are of those energies' mean size.", "method": "Plane-wave PAW DFT. rev-vdW-DF2 made the structures and vibrations, from starts that learned potentials proposed, and r²SCAN+rVV10, optB88-vdW and RPBE are single points on those structures. optB88-vdW is close kin to rev-vdW-DF2, so their agreement shows little, and RPBE has no dispersion, so it binds large fragments too weakly. A star marks what is adsorbed. Each fragment is alone in its cell on a clean face, where a film that grows is crowded and rough. Energies are electronic, with no zero-point energy unless they say so. The slab is Ta27Si60, with its lowest 45 atoms held, in a cell of 1.53 nm² by 22.5 Å, with a dipole correction. Its k-mesh is 2×2 shifted for structures and 3×3 shifted for energies, which are extrapolated from a Gaussian smearing of 0.2 eV. Each energy had a search for lower electronic states. rev-vdW-DF2's also tested for a magnet, and the other methods have spin only where it found one. Free molecules and solids were relaxed in rev-vdW-DF2 too, in cells and meshes of their own, and each method has one cutoff for them and the slab. Atoms count as bonded within 1.22 times the sum of their covalent radii plus 0.1 Å, and hollows of different stacking aren't told apart. Wavenumbers are with the slab held still, so by the reduced mass the stretch of a bond to one of its atoms is too low, by up to about half where that atom is much the lighter.", "search": "The learned potential PET-MAD relaxed 112 starts, which were made by docking it at random sites. It then tried 64 changes to the lowest. Another learned potential relaxed 144 more starts. DFT relaxed 5 of the proposed structures.", "known_errors": ["Against 9 binding energies of H, O and small molecules on Ru, Rh and Ir, derived from measurements, the mean absolute error was 0.33 eV (29% of the mean size) in rev-vdW-DF2, 0.49 (43%) in r²SCAN+rVV10, 0.33 (29%) in optB88-vdW and 0.29 (25%) in RPBE. In rev-vdW-DF2, all of them were too strong. RPBE's error is mostly that of NH₃ and two alkanes, which it binds too weakly or not at all. In rev-vdW-DF2, 7 differences between them of over 0.2 eV (0.61 on average) were 25% off, and 100% had the right sign. So rev-vdW-DF2 missed our pass mark (0.2 eV and 25%, with differences under 50% off and 85% right in sign). Trends between faces are barely tested. No measured case had a halogen, a precursor or a large ligand, or was on Mo or a compound.", "No measured case had B, Si, P, a bare cluster or a C–C scission, and the error in an energy of formation grows with each atom.", "A random 75 early fragments were searched again, about three times as hard and from another seed. In rev-vdW-DF2 that found a state over 0.1 eV lower (3% of a mean formation energy) in 6 of them, by at most 0.8 eV. The larger ones among them had had about 50 to 65 starts on PET-MAD, where later ones have 112."], "formation_energy_eV": {"reaction": "2 H2O(g) + SiH4(g) → OSiO* + 4 H2(g)", "rev-vdW-DF2": -2.58, "r²SCAN+rVV10": -2.45, "optB88-vdW": -2.71, "RPBE": -1.43, "range": "1.28 eV, 56% of their mean size (0.26 eV without RPBE)", "signs": "agree"}, "in_rev-vdW-DF2": {"bonded": "O to 1 Si and 1 Ta (×2); Si to 1 Si and 2 Ta", "bonds_to_the_slab_Å": {"O1–Si(s)": [1.75], "O1–Ta(s)": [2.24], "Si2–Si(s)": [2.77], "Si2–Ta(s)": [2.99, 3.13], "O3–Si(s)": [1.81], "O3–Ta(s)": [2.23]}, "own_bonds_Å": {"O1–Si2": 1.76, "Si2–O3": 1.73}, "bader_charge_e": -1.74, "bader_charges_e": {"O1": -1.59, "Si2": 1.44, "O3": -1.59}, "work_function_eV": {"clean": 4.94, "with_it": 4.82}, "d_band_centre_of_the_bonded_atoms_when_clean_eV": 0.62, "largest_move_of_a_slab_atom_Å": 0.11, "wavenumbers_cm-1": "153 178 272 299 347 367 405 602 638", "poses_and_their_eV_above_it_on_the_structures_mesh": [["O to 1 Si and 1 Ta (×2); Si to 1 Si and 2 Ta", 0.0], ["O to 1 Si and 1 Ta; Si to 1 Si and 2 Ta; O to 2 Ta", 0.14], ["O to 1 Si; Si to 1 Si and 2 Ta; O to 1 Si and 1 Ta", 0.17], ["O to 1 Si (×2); Si to 3 Si and 1 Ta", 0.17], ["O to 1 Si (×2); Si to 2 Si and 2 Ta", 0.5]], "structure_Å": "O1 0.00 0.00 0.99; Si2 0.20 1.65 1.59; O3 -1.06 2.46 0.74; Ta(s) 1.31 0.25 -0.80; Si(s) -1.07 -0.93 -0.04; Ta(s) -0.10 3.14 -1.15; Si(s) 2.26 2.66 0.05; Si(s) -2.50 2.08 -0.30"}, "run_times": ["a search for a fragment's poses with the learned potential PET-MAD (90 atoms): 473 s on 16 vCPUs (AMD EPYC).", "relaxations with a learned potential, and not DFT (90 atoms): 11 s on one shared H100.", "rev-vdW-DF2 relaxation of a slab, 6 runs (87 to 90 atoms): 36 to 314 s each on 16 vCPUs (AMD EPYC, Intel Xeon).", "rev-vdW-DF2 single point on a slab, with a search for lower electronic states, 3 runs (87 to 90 atoms): 24 to 279 s each on 16 vCPUs (AMD EPYC).", "r²SCAN+rVV10 single point on a slab, with a search for lower electronic states, 2 runs (87 to 90 atoms): 109 to 199 s each on 16 vCPUs (AMD EPYC).", "optB88-vdW single point on a slab, with a search for lower electronic states, 2 runs (87 to 90 atoms): 45 to 48 s each on 16 vCPUs (AMD EPYC).", "RPBE single point on a slab, with a search for lower electronic states, 2 runs (87 to 90 atoms): 39 to 51 s each on 16 vCPUs (AMD EPYC).", "rev-vdW-DF2 force constants of an adsorbate by finite differences in the DFT code (90 atoms): 362 s on 16 vCPUs (Intel Xeon)."]}